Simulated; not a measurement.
{"formula": "OsTe2", "space_group": "Pa-3", "property": "Raman spectrum", "method": {"name": "harmonic modes at Γ, from force constants by perturbation theory in r²SCAN", "program": "The DFT code, with our own scripts for the modes and their symmetries", "known_error": "In our tests on 8 metals, half of 23 measured Raman lines were met within 2.1%, but three were 13 to 15% off."}, "notes": ["Only a few kinds of bond are examined in naming a mode's motion, so it may also stretch others.", "The lines' areas aren't calculated.", "The k-points can move a metal's low modes far: in our tests a denser mesh raised one by half in one metal, and made a large imaginary one real in another.", "The values leave out spin–orbit coupling.", "The remaining notes are on the crystal's structure and ground state.", "A real form can lie above another if it is made at high pressure or temperature. DFT can also misrank two forms, as r²SCAN puts rutile above anatase, and hcp Co above bcc."], "caution": "Some of these results are doubtful; see the notes after them.", "structure": {"cell": {"a": 6.441}, "sites": [["Os", "4a", 0, 0, 0], ["Te", "8c", 0.3729, 0.3729, 0.3729]], "relaxed_in": "r²SCAN", "starting_structure": "a measured one from the Crystallography Open Database"}, "values": {"lines_allowed_by_symmetry": 5, "strongest_line_cm-1": null, "strongest_line_percent_of_area": null, "strongest_line_efficiency_1e-9_per_cm_per_sr": null, "total_efficiency_1e-9_per_cm_per_sr": null, "lines": [{"frequency_cm-1": 161, "symmetry": "Eg", "kinetic_energy_and_motion": "Te 100%; stretches Os–Te"}, {"frequency_cm-1": 166, "symmetry": "Tg", "kinetic_energy_and_motion": "Te 100%"}, {"frequency_cm-1": 174, "symmetry": "Ag", "kinetic_energy_and_motion": "Te 100%; stretches Te–Te"}, {"frequency_cm-1": 188, "symmetry": "Tg", "kinetic_energy_and_motion": "Te 100%"}, {"frequency_cm-1": 207, "symmetry": "Tg", "kinetic_energy_and_motion": "Te 100%"}], "optical_modes_by_where_symmetry_allows_them": {"Raman": "Ag + Eg + 3Tg", "infrared": "5Tu", "neither Raman nor infrared": "2Au + 2Eu"}}, "ground_state": {"method": "r²SCAN", "program": "dft", "energy_above_hull_meV_per_atom": 15, "magnetic_order": "none"}, "notes_on_the_results": {"notes": ["In r²SCAN the crystal has no gap, so any laser would be in resonance.", "A separate calculation of its harmonic spectrum, by frozen waves, found no imaginary mode at its own wavevectors.", "The remaining notes are on the crystal's structure and ground state.", "The crystal lies 15 meV per atom above another structure of this formula, one built by analogy with a form of RuTe₂, in space group Pnnm.", "The ground state's bands, in r²SCAN, touch or overlap only slightly, and that functional can close a real gap.", "Spin–orbit coupling takes the ground state's density of states at the Fermi level from 0.02 to 0.32 per eV per atom."]}, "run_times": {"this_property": ["r²SCAN DFPT Γ-point phonons with their ground state (12 atoms, 432 k-points): 13 min on 16 vCPUs (Intel Xeon)."]}}